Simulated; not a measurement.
{"formula": "Y2MnPd3Si4", "space_group": "P-4m2", "property": "magnetic ground state among collinear orders", "method": {"name": "r²SCAN", "program": "dft", "known_error": "On metals of V to Ni other than oxides and halides in our tests, it told rightly whether a magnet has a net moment or is an antiferromagnet in 82 of 96, made strong magnets' net moments 14% too large on average, and gave moments to 13 of 22 that have no magnetic order. Its competing phases and elements may have used any of our builds. Put on one zero, their energies agreed within 0.13 meV per atom in nine of ten, but about one magnetic run in fifty ended in another state."}, "notes": ["The moments are spins alone, and a site's is that within a sphere whose radius is about 0.4 of its atom's shortest bond.", "A label such as Si2 counts that element's sites, in the structure's order.", "Plain r²SCAN's moments in the antiferromagnetic metals that we tested were about right where the measured ones are large, but 1 to 2 μB too high where those are about 2 μB or less. Plain r²SCAN also gives moments, small or large, to many metals that have no magnetic order."], "caution": "Some of these results are doubtful; see the notes after them.", "structure": {"cell": {"a": 4.063, "c": 10.276}, "sites": [["Y", "2g", 0, 0.5, 0.2524], ["Mn", "1a", 0, 0, 0], ["Pd", "1b", 0.5, 0.5, 0], ["Pd", "1c", 0.5, 0.5, 0.5], ["Pd", "1d", 0, 0, 0.5], ["Si", "2g", 0, 0.5, 0.632], ["Si", "2g", 0, 0.5, 0.8597]], "relaxed_in": "r²SCAN", "starting_structure": "a calculated one, made by putting other elements into a structure from the Materials Project or the Crystallography Open Database and relaxing it with the learned potential PET-OMat"}, "values": {"magnetic_order": "antiferromagnetic", "kind_of_order_is_decided_in_this_method": true, "net_moment_μB_per_formula_unit": 0.0, "site_moments_μB": {"Mn": [3.54, -3.54], "Si2": [0.05, -0.05, 0.0]}, "list_of_orders": [{"order": "the ground state's order (spins opposed in half of the Mn–Mn pairs at 4.08 Å and half at 10.21 Å)", "energy_meV_per_magnetic_atom": -45}, {"order": "spins opposed in half of the Mn–Mn pairs at 4.08 Å and none at 10.21 Å", "energy_meV_per_magnetic_atom": -37}, {"order": "spins opposed in half of the Mn–Mn pairs at 4.08 Å and all at 10.21 Å", "energy_meV_per_magnetic_atom": -36}, {"order": "parallel spins", "energy_meV_per_magnetic_atom": 0}, {"order": "spins opposed in all of the Mn–Mn pairs at 4.08 Å and all at 10.21 Å", "energy_meV_per_magnetic_atom": 32}]}, "ground_state": {"method": "r²SCAN", "program": "dft", "energy_above_hull_meV_per_atom": 0}, "notes_on_the_results": {"notes": ["By their coarse meshes of k-points, the list's energies can be several meV off.", "Spins are opposed in half of the Mn–Mn pairs at 4.06 Å and in all at 5.75 Å.", "This is the lowest state found from seven collinear starts. The list's distances and energies, per Mn, are from rougher runs with fewer k-points, on the structure relaxed from parallel spins. With the two compared states relaxed and with the full k-points, this state lies 50 meV per Mn below parallel spins. The list leaves out further states, from +35 up."]}}